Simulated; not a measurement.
{"formula": "Bi2SeS2", "space_group": "Immm", "property": "lattice thermal conductivity", "of": {"temperature_K": 300}, "method": {"name": "the phonons' Boltzmann equation by relaxation times, with three-phonon and isotope scattering, and wave-like tunnelling between branches, on forces from r²SCAN+rVV10", "program": "The DFT code and phono3py 4.13, with our own scripts for the force constants", "known_error": "In our tests near 300 K, some in PBEsol, crystals that were too anharmonic for this method or had imaginary modes came out at 0.3 to 4 times the measured value."}, "notes": ["Se and S are ordered here on sites with like surroundings, over which a real sample may mix them at random. The conductivity is the ordered model's. Scattering by disorder is left out, so the disordered alloy's may be several times lower, above all where it mixes unlike masses.", "Wavevectors q are in the reciprocal axes of the conventional cell.", "The vibrations are calculated without spin–orbit coupling, which can shift them with such heavy atoms.", "The remaining notes are on the crystal's structure and ground state.", "The ground state's two gaps alone don't show whether spin–orbit coupling has inverted the bands.", "Without spin–orbit coupling, the gap in r²SCAN+rVV10 of a compound of Pb, Bi or Po can be far wider than the real one, as it is in PbTe and Bi₂Te₃.", "With spin–orbit coupling a gap in r²SCAN+rVV10 is usually too narrow, unless the bands are inverted, so it needn't be nearer the real one than the gap without."], "caution": "Some of these results are doubtful; see the notes after them.", "structure": {"cell": {"a": 4.084, "b": 5.56, "c": 12.974}, "sites": [["Bi", "4i", 0, 0, 0.1607], ["Se", "2b", 0, 0.5, 0.5], ["S", "4j", 0.5, 0, 0.3082]], "relaxed_in": "r²SCAN+rVV10", "starting_structure": "a calculated one from the Open Quantum Materials Database"}, "values": {"conductivity_W_per_m_K": null}, "ground_state": {"method": "r²SCAN+rVV10", "program": "dft", "energy_above_hull_meV_per_atom": 81, "magnetic_order": "none"}, "notes_on_the_results": {"notes": ["The conductivity isn't settled, since the fitted force constants give imaginary phonons, among them one of 7i cm⁻¹ at q = (1/2, 1/3, 0) (in the Brillouin zone of Immm), moving the atoms mostly along b, with 92% of its kinetic energy on Se, which may be the fit's error or a real instability.", "With the imaginary modes simply left out, phono3py gives 0.86 W/(m K) at 300 K, as a mean over directions, with principal values from 0.37 to 1.2. That is by relaxation times and tunnelling, and without four-phonon scattering. It may be far off, and counts as no value. In our test in DFT, five real crystals with modes of up to 110i cm⁻¹ came out at 0.3 to 1.9 times their measured conductivities.", "Its harmonic spectrum, by frozen waves, leaves it unsettled whether any mode is imaginary. The lowest came out at 7i cm⁻¹ at Γ.", "The remaining notes are on the crystal's structure and ground state.", "The crystal's relaxation began in space group Pnnm with 10 atoms in the primitive cell, and ended within 0.03 Å of the higher symmetry of space group Immm.", "Another structure of this formula, one built by analogy with a form of Bi₂Te₂Se, in space group R-3m, lies 39 meV per atom below the crystal."]}, "run_times": {"this_property": ["Drawing of randomly displaced supercells: 1 s on 4 vCPUs (AMD EPYC).", "r²SCAN+rVV10 single point, 96 runs: from 7 s (20 atoms, 18 k-points) to 20 s (30 atoms, 3×3×3 k-mesh) on 16 vCPUs (AMD EPYC), summing to 18 min.", "r²SCAN+rVV10 single point, 46 runs: from 14 s (20 atoms, 12 k-points) to 28 s (25 atoms, 2×2×2 k-mesh) on 4 vCPUs (AMD EPYC), summing to 15 min.", "r²SCAN DFPT permittivity and Born charges with their ground state (5 atoms, 160 k-points, 1,960-point k-mesh for the density and further k-points of its own for the field's response): 60 s on 16 vCPUs (AMD EPYC).", "phono3py, harmonic phonons, after a fit of force constants to given forces (5 atoms, 2,470 q-points): 21 s on 16 vCPUs (AMD EPYC).", "phono3py, phonon Boltzmann transport by relaxation times with three-phonon scattering, after a fit of force constants to given forces (5 atoms, 2,470 q-points): 3.9 min on 16 vCPUs (AMD EPYC).", "Together these used 7.1 vCPU-hours."]}}